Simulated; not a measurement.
{"formula": "AgNb13O33", "space_group": "C2", "property": "refractive index and optical absorption", "method": {"name": "r²SCAN by independent particles, moved to HSE06's gap, without excitons, local fields, phonons or spin–orbit coupling", "program": "dft", "known_error": "In our tests on 54 crystals with direct gaps over 1.2 eV, it missed the refractive index measured below the gap by 3% on average, while Abbe numbers were about a quarter too high, and absorption near the edge was often only half the measured."}, "notes": ["The onsets share the error of HSE06's gap. In our tests on 25 oxides of early transition metals to which it gave 2 to 4 eV, HSE06 missed the measured gap, mostly an edge of absorption, by 0.4 eV on average, and was usually too wide.", "Coordinates of k are in the reciprocal axes of the conventional cell.", "The remaining notes are on the crystal's structure and ground state.", "r²SCAN puts Cu's and Ag's filled d levels too high, so such a compound's gap is typically 0.8 to 1.5 eV too narrow, and can close."], "values": {"refractive_index_at_long_wavelengths": 2.15, "electronic_permittivity": 4.63, "refractive_index_at_589_nm": 2.22, "refractive_index_at_589_nm_by_polarisation": {"at 7° from a": 2.18, "along b": 2.22, "nearly perpendicular to the ab plane": 2.27}, "birefringence_at_long_wavelengths": 0.072, "birefringence_at_589_nm": 0.085, "abbe_number": 22, "onset_of_direct_absorption_at_1_per_μm_eV": 3.36, "onset_above_band_gap_eV": 0.24, "onset_of_direct_absorption_at_10_per_μm_eV": 4.58, "direct_absorption_at_589_nm_per_μm": 0, "efficiency_of_an_ideal_solar_cell_0.5_μm_thick_by_direct_absorption_percent": 1.2}, "structure": {"cell": {"a": 22.446, "b": 3.823, "c": 15.457, "beta": 91.89}, "sites": [["Ag", "2a", 0, 0.0021, 0], ["Nb", "2b", 0, 0.4681, 0.5], ["Nb", "4c", 0.0703, 0.5289, 0.7284], ["Nb", "4c", 0.0864, 0.5014, 0.1761], ["Nb", "4c", 0.1359, 0.5024, 0.9678], ["Nb", "4c", 0.1555, 0.5032, 0.405], ["Nb", "4c", 0.2076, 0.002, 0.1253], ["Nb", "4c", 0.2248, 0.502, 0.6374], ["O", "2b", 0, 0.9967, 0.5], ["O", "4c", 0.0114, 0.5024, 0.2098], ["O", "4c", 0.0348, 0.5093, 0.6195], ["O", "4c", 0.067, 0.5019, 0.0438], ["O", "4c", 0.0711, 0.0081, 0.7458], ["O", "4c", 0.0822, 0.501, 0.4515], ["O", "4c", 0.1, 0.5046, 0.865], ["O", "4c", 0.1092, 0.0018, 0.1624], ["O", "4c", 0.1283, 0.5023, 0.2866], ["O", "4c", 0.1521, 0.0022, 0.9965], ["O", "4c", 0.1536, 0.5036, 0.6943], ["O", "4c", 0.1793, 0.0026, 0.3998], ["O", "4c", 0.1811, 0.502, 0.1108], ["O", "4c", 0.1956, 0.5024, 0.5261], ["O", "4c", 0.2224, 0.502, 0.9309], ["O", "4c", 0.2323, 0.0022, 0.2354], ["O", "4c", 0.2492, 0.0023, 0.6377]], "relaxed_in": "r²SCAN", "starting_structure": "a guess, made by putting other elements into another crystal's structure, and relaxing or resizing it with learned potentials"}, "ground_state": {"method": "r²SCAN", "program": "dft", "energy_above_hull_meV_per_atom": 0, "magnetic_order": "none"}, "notes_on_the_results": {"notes": ["Every transition is moved up by 1.10 eV, which makes the least direct gap 3.33 eV, as in HSE06. The band gap in HSE06 is 3.11 eV, and without phonons nothing is absorbed between the two.", "The transition across r²SCAN's least direct gap, at the zone-boundary point k = (1, 0, 0), is forbidden or nearly so: its Kane energy 2|p|²/m is under 0.01 eV. The first transition at that point whose mean Kane energy is 1 eV or more lies 1.27 eV higher.", "Some polarisation reaches 1 per μm at 3.33 eV, and each has done so by 4.03 eV. But they don't all reach it at once until 4.28 eV.", "Up to 10 eV, the mean ε₂, smoothed by 0.1 eV, has peaks of 0.21 at 3.5 eV and 7.7 at 6.9 eV.", "Sunlight (AM1.5G) offers 1.3 mA/cm² above the band gap of 3.11 eV, of which a film 500 nm thick on a mirror, with no reflection at its front, absorbs 0.5 by direct transitions. With only the radiative loss of a perfect absorber with that gap, a film's efficiency would be 1.2%."]}, "run_times": {"this_property": ["HSE06 single point with band energies (47 atoms, 20 k-points, bands at 5 k-points): 86 s on 32 vCPUs (AMD EPYC).", "r²SCAN single point with independent-particle optics (47 atoms, 40 k-points, 20-point k-mesh for the optics, 399 bands, k·p interpolation between the k-points): 2.4 min on 16 vCPUs (AMD EPYC).", "r²SCAN single point with independent-particle optics (47 atoms, 40 k-points, 1 k-point for the optics, 132 empty bands): 80 s on 16 vCPUs (AMD EPYC).", "Together these used 1.7 vCPU-hours."]}}